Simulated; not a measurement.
{"formula": "Y4In3Ga", "space_group": "P4/mmm", "property": "Bader charges", "method": {"name": "r²SCAN, with Bader's analysis of the density", "program": "our DFT code", "known_error": "In our tests on over 100 crystals, our DFT code's and VASP's mean charges of an element differed by 0.01 e in the median, and by about 0.3 e at most, in perchlorates, where our DFT code's match a calculation with all the electrons."}, "notes": ["A Bader charge is not an oxidation state: in a salt it's usually smaller, and in an alloy it also counts how the atoms share the space.", "Our own script averages the atoms' charges, and gives any maximum of the density on a bond between two like atoms of a non-metal or metalloid to those atoms.", "Electrons between the atoms, as in an electride, count as an atom's unless the density has a maximum there."], "caution": "The crystal's structure or ground state is in some doubt; see the notes after the results.", "structure": {"cell": {"a": 3.664, "c": 15.194}, "sites": [["Y", "2g", 0, 0, 0.129], ["Y", "2g", 0, 0, 0.386], ["In", "1c", 0.5, 0.5, 0], ["In", "2h", 0.5, 0.5, 0.257], ["Ga", "1d", 0.5, 0.5, 0.5]], "relaxed_in": "r²SCAN", "starting_structure": "a calculated one from the Alexandria database"}, "values": {"mean_charges_e": {"Y": 1.41, "In": -1.37, "Ga": -1.51}, "mean_basin_volumes_Å3": {"Y": 18.3, "In": 33.8, "Ga": 29.5}}, "ground_state": {"method": "r²SCAN", "program": "our DFT code", "energy_above_hull_meV_per_atom": 48, "magnetic_order": "none"}, "notes_on_the_results": {"notes": ["The remaining notes are on the crystal's structure and ground state.", "Started from a learned potential's guess instead, DFT relaxes the crystal into another form, with space group P4/mmm and 25.46 Å³ per atom, which is 5 meV per atom lower.", "Another structure of this formula, one built by analogy with a form of Y₄GaGe₃, in space group Pmm2, lies 31 meV per atom below the crystal."]}, "run_times": {"this_property": ["Our DFT code, r²SCAN single point with Bader charges (8 atoms, 484 k-points): 23 s on 4 vCPUs (Intel Xeon)."]}}